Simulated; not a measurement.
{"formula": "ReB4", "space_group": "P6_3/mmc", "property": "relaxed structure and ground state", "method": {"name": "MS2", "program": "VASP 6.6.1", "in_general": "The crystal is relaxed with density functional theory in VASP, a plane-wave PAW code, using MS2, a meta-GGA functional, with spin. DFT starts from a learned potential's guess (PET-MAD or PET-OMat) where that lies near the starting structure, and from the starting structure too where the guess goes far. A few collinear magnetic orders are tried wherever a moment survives, and the relaxation keeps the starting symmetry unless such an order lowers it. All this is at 0 K, for perfectly ordered crystals, without zero-point energy, spin–orbit coupling, a Hubbard U or long-range dispersion forces. VASP gives the energies, forces and stresses, and our own optimiser moves the atoms and the cell, with the stress corrected for the finite cutoff. In our tests, runs on one structure settled in states up to 0.17 eV per atom apart, and volumes were up to 8% too small."}, "structure": {"cell": {"a": 2.91, "c": 10.796}, "sites": [["Re", "2c", "1/3", "2/3", 0.25], ["B", "4f", "1/3", "2/3", 0.0427], ["B", "4f", "1/3", "2/3", 0.6144]], "relaxed_in": "MS2", "starting_structure": "a guess, made by putting its elements into the structure of WB4 from the Open Quantum Materials Database", "before_relaxation": {"space_group": "P6_3/mmc", "cell": {"a": 2.951, "c": 10.999}, "sites": [["Re", "2c", "1/3", "2/3", 0.25], ["B", "4f", "1/3", "2/3", 0.0454], ["B", "4f", "1/3", "2/3", 0.6109]]}}, "values": {"volume_Å3_per_atom": 7.92, "density_g_per_cm3": 9.62, "formation_energy_eV_per_atom": -0.082, "band_gap_eV": 0.0, "magnetic_order": "none"}, "notes_on_the_results": {"notes": ["Relaxed ReB₄: space group P6_3/mmc, 10 atoms in the primitive cell, 7.92 Å³ per atom, 9.62 g/cm³", "Neighbours: Re has 8 B (6 at 2.23 and 2 at 2.24 Å) and 6 Re at 2.91 Å. B1 has 7 B (1 at 1.70, 3 at 1.85 and 3 at 1.92 Å) and 1 Re at 2.24 Å. B2 has 4 B (1 at 1.70 and 3 at 1.85 Å) and 3 Re at 2.23 Å.", "Formation energy: −0.082 eV per atom, from hcp Re (space group P6_3/mmc) and α-rhombohedral B (space group R-3m).", "Magnetism: no moments survive from a start with parallel spins.", "Band gap (MS2): none, so it is a metal. The density of states at the Fermi level, averaged over about 0.1 eV, is 0.20 per eV per atom."]}, "run_times": {"this_calculation": ["The learned potential PET-MAD, first guess at the structure, which DFT may not use (10 atoms): 10 s on 4 vCPUs (AMD EPYC).", "VASP, MS2 single point, 2 runs (10 atoms): 68 s (784 k-points) and 3.3 min (72 k-points, spin-polarised, light settings) on 4 vCPUs.", "The learned potential PET-OMat, finite-difference Hessian to precondition DFT's relaxation, 2 runs (10 atoms): 8 to 10 s each on 4 vCPUs (AMD EPYC).", "VASP, MS2 relaxation (10 atoms, 300 k-points, 4 steps): 6.3 min on 4 vCPUs (AMD EPYC).", "VASP, MS2 relaxation (10 atoms, 784 k-points, 4 steps): 9.8 min on 16 vCPUs (AMD EPYC).", "VASP, MS2 single point with band energies (10 atoms, 784 k-points, bands at 125 k-points): 8.7 min on 4 vCPUs (AMD EPYC).", "Together these used 3.9 vCPU-hours."]}}